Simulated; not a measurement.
{"formula": "PdPt2Ag", "space_group": "R-3m", "property": "magnetic moments under pressure", "method": {"name": "r²SCAN, from cells of slightly less and more volume with the shape and atoms relaxed, at 0 K", "program": "dft", "known_error": "In our tests of r²SCAN on three strongly magnetic metals, the net moment's fall with pressure was within 12% of the measured one in two of them, but three times too small in YFe₂, and in 29 crystals whose d ln m/d ln V was 1 or more, another meta-GGA found no magnetic order in half, and typically differed by a factor of two in the rest."}, "notes": ["The values leave out spin–orbit coupling.", "The remaining notes are on the crystal's structure and ground state.", "r²SCAN can give a metal moments that are too large, or that the real one lacks, and can choose the wrong order."], "caution": "The crystal's structure or ground state is in some doubt; see the notes after the results.", "values": {"log_moment_slope_with_log_volume": 0.42, "hydrostatic_bulk_modulus_GPa": 199}, "structure": {"cell": {"a": 2.767, "c": 28.184}, "sites": [["Pd", "3a", 0, 0, 0], ["Pt", "6c", 0, 0, 0.2515], ["Ag", "3b", 0, 0, 0.5]], "relaxed_in": "r²SCAN", "starting_structure": "a calculated one from the Alexandria database"}, "ground_state": {"method": "r²SCAN", "program": "dft", "energy_above_hull_meV_per_atom": 15, "magnetic_order": "ferromagnetic", "kind_of_order_is_decided_in_this_method": false}, "notes_on_the_results": {"notes": ["With 2% less and more volume (steps of 0.02 in ln V), and the shape and atoms relaxed, in the same magnetic order, the pressure changes by +4.21 and −3.76 GPa, which is a bulk modulus of 199 GPa. Each 1% of volume changes a by 0.29% and c by 0.42%.", "The integral of the spin density's size, which is 0.18 μB per atom, changes by −0.90% when squeezed and by +0.79% when stretched, so d ln m/d ln V is 0.42. The net moment changes by −0.004 and +0.003 μB per formula unit.", "The remaining notes are on the crystal's structure and ground state.", "The magnetic order is undecided, since the lowest states are too close to rank with confidence."]}, "run_times": {"this_property": ["r²SCAN relaxation in a fixed cell, 5 runs (4 atoms, 3,456 k-points, spin-polarised): from 14 s (1 step) to 30 s (3 steps) on 16 vCPUs (AMD EPYC), summing to 95 s."]}}